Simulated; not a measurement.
{"formula": "La4NiAu", "space_group": "P2_1/m", "property": "Mössbauer parameters", "of": {"nucleus": "197Au"}, "method": {"name": "r²SCAN", "program": "dft", "known_error": "Those of linear gold(I) were 11 to 38% too small, and those of square-planar gold(III) up to 1.9 mm/s off, most of all where the measured one is near zero. These runs use the DFT code's usual PAW data, as the ground state did."}, "notes": ["The hyperfine field rests on the calculated magnetic order, leaves out its orbital and dipolar parts, which can be as large, and isn't given as a value. It has hardly been tested at this nucleus, and may be several times off.", "Spin–orbit coupling is left out, which can move the gradients at and beside Au. In our tests it moved some heavy elements' by next to nothing, and Bi's in Bi₂Se₃ by over half.", "The gradients are those of the magnetic state, whose order, uneven filling of the orbitals or slight distortion can give a site a gradient or an asymmetry that the structure's symmetry forbids.", "The line was fitted to shifts from −1.47 to +2.45 mm/s, so one outside that range may be further off."], "caution": "The crystal's structure or ground state is in some doubt; see the notes after the results.", "structure": {"cell": {"a": 6.497, "b": 7.279, "c": 8.049, "beta": 108.28}, "sites": [["La", "2e", 0.0608, 0.25, 0.4108], ["La", "2e", 0.0684, 0.25, 0.8744], ["La", "4f", 0.4871, 0.004, 0.2672], ["Ni", "2e", 0.7149, 0.25, 0.5553], ["Au", "2e", 0.7153, 0.25, 0.0546]], "relaxed_in": "r²SCAN", "starting_structure": "a calculated one from the Alexandria database"}, "values": {"sites": {"Au": {"isomer_shift_mm_per_s": null, "quadrupole_splitting_mm_per_s": 2.75, "Vzz_1e21_V_per_m2": 24.6, "asymmetry": 0.57, "Vzz_axis": "along c", "contact_hyperfine_field_T": null}}}, "ground_state": {"method": "r²SCAN", "program": "dft", "energy_above_hull_meV_per_atom": 30, "magnetic_order": "antiferromagnetic"}, "notes_on_the_results": {"notes": ["The parameters are for atoms at rest. Velocities are for the γ ray of 77.3 keV. The splitting has the sign of eQVzz, for the ground level's tabulated quadrupole moment Q of +547 mb (Stone, IAEA, INDC(NDS)-0833, 2021).", "At Au the isomer shift comes out as +7.77 mm/s.", "At Au the calculation gives a contact hyperfine field of size 37.2 T.", "The isomer shift is against a source in Pt, from the density at the nucleus by a straight line that is fitted to the measured shifts of 12 sites. It misses those by nearly a fifth of their range, so the shift isn't given as a value.", "The remaining notes are on the crystal's structure and ground state.", "DFT often gives a metal weak moments that the real one lacks, so this one's may not be real."]}, "run_times": {"this_property": ["r²SCAN single point with electric field gradients (12 atoms, 540 k-points, spin-polarised): 5.8 min on 16 vCPUs (Intel Xeon).", "r²SCAN single point with electric field gradients on a coarser k-mesh as a check (12 atoms, 252 k-points, spin-polarised): 6.4 min on 16 vCPUs (Intel Xeon).", "Together these used 3.3 vCPU-hours."]}}